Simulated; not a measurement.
{"formula": "FeCl3", "space_group": "P312", "property": "one free layer's structure and bands, and the energy to peel it off the crystal", "method": {"name": "r²SCAN+U+rVV10 (U = 2.5 eV on Fe), with HSE06 for the gap that is marked so", "program": "dft", "known_error": "Layers with moments or a Hubbard U are all but untested against measurement, and in our tests of r²SCAN+rVV10 on others its exfoliation energies lay within the wide scatter of measurements for three crystals and 35% under the one measurement for a fourth, the gaps of 11 monolayers were on average a fifth narrower than tunnelling spectra give on a substrate (which itself narrows them), and the ionisation energies of three dichalcogenides were within 0.15 eV of the usual values on a substrate, so that with the narrow gaps their affinities came out 0.4 to 0.6 eV too large, while wide-gap BN's ionisation energy was 1.5 eV too small. Those tests were all without HSE06."}, "notes": ["The layer's gap and levels depend on the Hubbard U, and on the program: in our tests on three such layers, two programs' gaps differed by 0.03 to 0.5 eV.", "The layer's values leave out spin–orbit coupling.", "The free layer keeps the order of spins that it has within the crystal, though the crystal as a whole is antiferromagnetic, and no other was tried.", "The shortest contact between the crystal's layers is Cl–Cl.", "The layer was relaxed with about 14 Å of vacuum between its images, keeping its symmetry, and wasn't tested for distortions or unstable vibrations. Its cell is converged to about 0.3% by its stress, with any steps made between relaxations in fixed cells.", "The space group and the ground state are the bulk crystal's, as are the sizes of the errors in the later notes, though their warnings about the method hold for the layer too.", "The remaining notes are on the crystal's structure and ground state.", "In our tests on five chlorides and bromides, the gap in r²SCAN with a U was up to 1.5 eV too narrow.", "r²SCAN+U+rVV10 can choose the wrong magnetic order, or give one to a crystal that really has none."], "caution": "Some of these results are doubtful; see the notes after them.", "values": {"exfoliation_energy_meV_per_Å2": 12.4, "exfoliation_energy_meV_per_atom": 49, "exfoliation_energy_from_a_better_stacking_meV_per_Å2": 12.6, "layer_band_gap_eV": 2.17, "layer_gap_is_direct": false, "layer_least_direct_gap_within_one_spin_eV": 2.39, "layer_valence_top_at": "Γ", "layer_conduction_bottom_at": "M", "layer_band_gap_hse06_eV": 2.87, "layer_ionisation_energy_eV": 8.04, "layer_electron_affinity_eV": 5.87, "layer_magnetic_order": "ferromagnetic", "layer_net_moment_μB_per_formula_unit": 5.0, "layer_thickness_between_outermost_nuclei_Å": 2.74, "layer_strain_when_freed_percent": 0.3, "layer_spacing_in_the_crystal_Å": 5.8, "shortest_contact_between_layers_Å": 3.58}, "structure": {"free_layer": {"layer_group_in_its_standard_setting": "p-31m", "cell": {"a": 6.084, "b": 6.084, "gamma": 120.0}, "columns": ["element", "x", "y", "height_Å", "moment_within_its_sphere_μB"], "atoms": [["Fe", 0.3333, 0.6667, 0.0, 4.06], ["Fe", 0.6667, 0.3333, 0.0, 4.06], ["Cl", 0.0, 0.6428, -1.369, 0.21], ["Cl", 0.3572, 0.3572, -1.369, 0.21], ["Cl", 0.6429, 0.0, -1.369, 0.21], ["Cl", 0.0, 0.3572, 1.369, 0.21], ["Cl", 0.3572, 0.0, 1.369, 0.21], ["Cl", 0.6429, 0.6428, 1.369, 0.21]], "relaxed_in": "r²SCAN+U+rVV10 (U = 2.5 eV on Fe)"}, "bulk_crystal": {"cell": {"a": 6.067, "c": 17.413}, "sites": [["Fe", "1a", 0, 0, 0], ["Fe", "1c", "1/3", "2/3", 0], ["Fe", "2g", 0, 0, 0.3324], ["Fe", "2i", "2/3", "1/3", 0.3326], ["Cl", "6l", 0.0219, 0.3336, 0.0785], ["Cl", "6l", 0.3331, 0.0199, 0.4107], ["Cl", "6l", 0.3337, 0.0225, 0.7462]], "relaxed_in": "r²SCAN+U+rVV10 (U = 2.5 eV on Fe)", "starting_structure": "a calculated one from the Open Quantum Materials Database"}}, "ground_state": {"method": "r²SCAN+U+rVV10", "program": "dft", "energy_above_hull_meV_per_atom": 0, "magnetic_order": "antiferromagnetic"}, "notes_on_the_results": {"notes": ["By an estimate from runs of rigid layers, the crystal would gain 0.2 meV/Å² by sliding its layers to another stacking.", "The edges of the layer's gap belong to opposite spins.", "Where the edges lie is less sure than the gap, since other valleys may come close.", "In HSE06, by the DFT code, at the same positions and without spin–orbit coupling, the layer's gap is 2.87 eV. The crystal's gap in HSE06 is 2.85 eV."]}, "run_times": {"this_property": ["r²SCAN+U+rVV10 single point, 12 runs (48 atoms, 16 k-points, spin-polarised): 17 to 61 s each on 16 vCPUs (AMD EPYC), summing to 8.9 min.", "r²SCAN+U+rVV10 single point, 3 runs (8 atoms, 16 k-points, spin-polarised, cell with vacuum): 12 to 18 s each on 4 vCPUs (AMD EPYC), summing to 46 s.", "r²SCAN+U+rVV10 relaxation in a fixed cell, 6 runs (8 atoms, 16 k-points, spin-polarised, cell with vacuum): from 11 s (4 steps) to 22 s (5 steps) on 4 vCPUs (AMD EPYC), summing to 96 s.", "r²SCAN+U+rVV10 single point with band energies (8 atoms, 16 k-points, bands at 18 k-points, spin-polarised, cell with vacuum): 11 s on 16 vCPUs (AMD EPYC).", "r²SCAN+U+rVV10 single point with band energies (8 atoms, 16 k-points, bands at 8 k-points, spin-polarised, cell with vacuum): 19 s on 4 vCPUs (AMD EPYC).", "HSE06 single point with band energies (8 atoms, 12 k-points, bands at 2 k-points, spin-polarised, cell with vacuum): 29 s on 16 vCPUs (AMD EPYC).", "HSE06 single point with band energies (48 atoms, 9 k-points, bands at 3 k-points, spin-polarised): 3.4 min on 32 vCPUs (AMD EPYC).", "Together these used 4.5 vCPU-hours."]}}